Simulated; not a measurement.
{"formula": "Rb2F3", "space_group": "Cmc2_1", "property": "electric field gradients and quadrupole couplings", "method": {"name": "r²SCAN", "program": "dft", "known_error": "In our tests on 74 crystals, none a known magnet or with a U, 83 quadrupole couplings lay typically 10% from the measured ones, but small ones can be far off, and in four salts with nearly degenerate d orbitals Fe's Mössbauer splittings were mostly 1.6 to 3 times too large."}, "notes": ["The gradients are for atoms at rest. Vzz is the tensor's principal value of largest size. A coupling is the size of eQVzz/h, for the isotope's tabulated quadrupole moment Q (Stone, IAEA, INDC(NDS)-0833, 2021). A site's number counts its element's sites in the structure's order.", "The gradients are those of the magnetic state, whose order, uneven filling of the orbitals or slight distortion can give a site a gradient or an asymmetry that the structure's symmetry forbids. Where it makes a site's atoms differ, the largest is given. An NQR line leaves out the hyperfine field of that order, which would split it.", "The remaining notes are on the crystal's structure and ground state.", "Where the moments lie on non-metals, the gap in r²SCAN can be far narrower than a hybrid functional's.", "r²SCAN can choose the wrong magnetic order, or give one to a crystal that really has none."], "caution": "The crystal's structure or ground state is in some doubt; see the notes after the results.", "structure": {"cell": {"a": 7.148, "b": 7.796, "c": 7.125}, "sites": [["Rb", "8b", 0.2449, 0.1339, 0], ["F", "4a", 0, 0.0972, 0.3265], ["F", "4a", 0, 0.3404, 0.7913], ["F", "4a", 0, 0.4128, 0.2052]], "relaxed_in": "r²SCAN", "starting_structure": "a calculated one from the Alexandria database"}, "values": {"sites": {"Rb": {"Vzz_1e21_V_per_m2": 3.49, "asymmetry": 0.38, "Vzz_axis": "at 88° to its shortest bond (to F)", "isotope": "87Rb", "quadrupole_coupling_size_MHz": 11.3, "highest_NQR_line_MHz": 5.77}, "F1": {"Vzz_1e21_V_per_m2": 3.16, "asymmetry": 0.14}, "F2": {"Vzz_1e21_V_per_m2": 20.6, "asymmetry": 0.02}, "F3": {"Vzz_1e21_V_per_m2": 25.8, "asymmetry": 0.07}}}, "ground_state": {"method": "r²SCAN", "program": "dft", "energy_above_hull_meV_per_atom": 50, "magnetic_order": "ferromagnetic", "kind_of_order_is_decided_in_this_method": false}, "notes_on_the_results": {"notes": ["The remaining notes are on the crystal's structure and ground state.", "The magnetic order is undecided, since the lowest states are too close to rank with confidence.", "The gap depends on the order: in r²SCAN and on the same k-points, another state, with opposed spins and no net moment, has a gap that is 0.06 eV wider."]}, "run_times": {"this_property": ["r²SCAN single point with electric field gradients (10 atoms, 192 k-points, spin-polarised): 68 s on 4 vCPUs (Intel Xeon)."]}}